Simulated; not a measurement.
{"formula": "Na2MnGeF6", "space_group": "R3", "property": "band gap and magnetic moments under pressure", "method": {"name": "r²SCAN+U (U = 1.7 eV on Mn), from cells of slightly less and more volume with the shape and atoms relaxed, at 0 K", "program": "dft", "known_error": "In our tests of r²SCAN on nine mostly stiff crystals without moments, the gap's dE/d ln V was on average 1.0 eV from the measured one and its dE/dP 7 meV per GPa, though a soft crystal's error per GPa can be many times that, and those tests say nothing of a magnet's slopes."}, "notes": ["The remaining notes are on the crystal's structure and ground state.", "In our tests on five chlorides and bromides, the gap in r²SCAN with a U was up to 1.5 eV too narrow. We have tested no fluoride, whose gap may be several eV too narrow.", "r²SCAN+U can choose the wrong magnetic order, or give one to a crystal that really has none."], "caution": "Some of these results are doubtful; see the notes after them.", "values": {"gap_slope_with_pressure_meV_per_GPa": null, "gap_slope_with_log_volume_eV": null, "least_direct_gap_slope_with_log_volume_eV": null, "log_moment_slope_with_log_volume": 0.0, "hydrostatic_bulk_modulus_GPa": 47.1}, "structure": {"cell": {"a": 5.734, "c": 14.333}, "sites": [["Na", "3a", 0, 0, 0], ["Na", "3a", 0, 0, 0.5012], ["Mn", "3a", 0, 0, 0.716], ["Ge", "3a", 0, 0, 0.2179], ["F", "9b", 0.0661, 0.7073, 0.7877], ["F", "9b", 0.0549, 0.3871, 0.2858]], "relaxed_in": "r²SCAN+U (U = 1.7 eV on Mn)", "starting_structure": "a calculated one from the Alexandria database"}, "ground_state": {"method": "r²SCAN+U", "program": "dft", "energy_above_hull_meV_per_atom": 143, "band_gap_eV": 3.56, "magnetic_order": "ferromagnetic", "kind_of_order_is_decided_in_this_method": false}, "notes_on_the_results": {"notes": ["With 2% less and more volume (steps of 0.02 in ln V), and the shape and atoms relaxed, in the same magnetic order, the pressure changes by +0.93 and −0.95 GPa, which is a bulk modulus of 47.1 GPa. Each 1% of volume changes a by 0.10% and c by 0.80%.", "The r²SCAN+U gap changes by −1 meV when squeezed and by +14 meV when stretched. Those make no single slope. The squeezed side alone gives a dE/d ln V of 0.04 eV and the stretched side 0.71, and neither counts as a result.", "The least direct gap changes by −27 meV when squeezed and by +36 meV when stretched. Those make no single slope. The squeezed side alone gives a dE/d ln V of 1.35 eV and the stretched side 1.82, and neither counts as a result.", "The integral of the spin density's size, which is 0.50 μB per atom, changes by 0.00% when squeezed and by 0.00% when stretched, so d ln m/d ln V is 0.00. The net moment doesn't change.", "The remaining notes are on the crystal's structure and ground state.", "The magnetic order is undecided, since the lowest states are too close to rank with confidence.", "The gap depends on the order: in r²SCAN+U and on the same k-points, another state, with opposed spins and no net moment, has a gap that is 0.43 eV wider."]}, "run_times": {"this_property": ["r²SCAN+U relaxation in a fixed cell, 7 runs (10 atoms, 7×7×7 k-mesh, spin-polarised): from 14 s (1 step) to 2.2 min (6 steps) on 16 vCPUs (Intel Xeon), summing to 6.9 min.", "r²SCAN+U single point with band energies, 3 runs (10 atoms, 7×7×7 k-mesh, bands at 47 k-points, spin-polarised): 14 to 18 s each on 16 vCPUs (Intel Xeon), summing to 48 s.", "Together these used 2.1 vCPU-hours."]}}